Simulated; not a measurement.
{"formula": "CrSb2Se4", "space_group": "C2/m", "property": "magnetic moments under pressure", "method": {"name": "r²SCAN+rVV10, from cells of slightly less and more volume with the shape and atoms relaxed, at 0 K", "program": "dft", "known_error": "In our tests of r²SCAN on three strongly magnetic metals, the net moment's fall with pressure was within 12% of the measured one in two of them, but three times too small in YFe₂, and in 29 crystals whose d ln m/d ln V was 1 or more, another meta-GGA found no magnetic order in half, and typically differed by a factor of two in the rest."}, "notes": ["Its molecules, chains or layers are only weakly bound to one another, so the modulus, and any slope per GPa, is rough.", "The values leave out spin–orbit coupling.", "The remaining notes are on the crystal's structure and ground state.", "Without a U, r²SCAN+rVV10 can turn an insulating sulfide or selenide with moments into a metal, as r²SCAN did GaV₄S₈ in our tests, though most such metals had no gap in HSE06 either.", "r²SCAN+rVV10 can give a metal moments that are too large, or that the real one lacks, and can choose the wrong order."], "caution": "Some of these results are doubtful; see the notes after them.", "structure": {"cell": {"a": 12.977, "b": 3.991, "c": 15.242, "beta": 115.29}, "sites": [["Cr", "2a", 0, 0, 0], ["Cr", "2c", 0, 0, 0.5], ["Sb", "4i", 0.2283, 0, 0.3756], ["Sb", "4i", 0.3541, 0, 0.1335], ["Se", "4i", 0.0132, 0, 0.171], ["Se", "4i", 0.1608, 0, 0.673], ["Se", "4i", 0.345, 0, 0.9576], ["Se", "4i", 0.3993, 0, 0.5518]], "relaxed_in": "r²SCAN+rVV10", "starting_structure": "a guess, made by putting other elements into another crystal's structure, and relaxing or resizing it with learned potentials"}, "values": {"log_moment_slope_with_log_volume": 0.04, "hydrostatic_bulk_modulus_GPa": 25.9}, "ground_state": {"method": "r²SCAN+rVV10", "program": "dft", "energy_above_hull_meV_per_atom": 83, "magnetic_order": "ferromagnetic"}, "notes_on_the_results": {"notes": ["With 2% less and more volume (steps of 0.02 in ln V), and the shape and atoms relaxed, in the same magnetic order, the pressure changes by +0.57 and −0.47 GPa, which is a bulk modulus of 25.9 GPa. Each 1% of volume changes a by 0.19%, b by 0.12% and c by 0.55%, and the angles too.", "The integral of the spin density's size, which is 0.64 μB per atom, changes by −0.08% when squeezed and by +0.08% when stretched, so d ln m/d ln V is 0.04. The net moment doesn't change.", "Its elastic constants didn't settle whether the structure is mechanically stable, and these results are for it with its symmetry kept."]}, "run_times": {"this_property": ["r²SCAN+rVV10 relaxation in a fixed cell, 9 runs (14 atoms, 320 k-points, spin-polarised): from 75 s to 2.2 min (both of those: 3 steps) on 16 vCPUs, summing to 14 min."]}}